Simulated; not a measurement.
{"formula": "Cs2HgZn2Cl6", "space_group": "P-1", "property": "electric field gradients and quadrupole couplings", "method": {"name": "r²SCAN+rVV10", "program": "dft", "known_error": "These runs use's own PAW data, which differ from the ground state's."}, "notes": ["The gradients are for atoms at rest. Vzz is the tensor's principal value of largest size. A coupling is the size of eQVzz/h, for the isotope's tabulated quadrupole moment Q (Stone, IAEA, INDC(NDS)-0833, 2021). A site's number counts its element's sites in the structure's order.", "Spin–orbit coupling is left out, which can move the gradients at and beside Hg. In our tests it moved some heavy elements' by next to nothing, and Bi's in Bi₂Se₃ by over half.", "We haven't compared a gradient at Hg with measurement, so the known error doesn't cover it.", "The remaining notes are on the crystal's structure and ground state.", "The gap of a halide in r²SCAN+rVV10 is typically 25 to 35% too narrow, by our tests."], "caution": "The crystal's structure or ground state is in some doubt; see the notes after the results.", "values": {"sites": {"Cs": {"Vzz_1e21_V_per_m2": 2.88, "asymmetry": 0.73, "isotope": "133Cs", "quadrupole_coupling_size_MHz": 0.239, "highest_NQR_line_MHz": 0.048}, "Hg": {"Vzz_1e21_V_per_m2": -5.26, "asymmetry": 0.07, "Vzz_axis": "at 27° to its shortest bond (to Cl)", "isotope": "201Hg", "quadrupole_coupling_size_MHz": 49.2, "highest_NQR_line_MHz": 24.6}, "Zn": {"Vzz_1e21_V_per_m2": -5.62, "asymmetry": 0.79, "isotope": "67Zn", "quadrupole_coupling_size_MHz": 16.6, "highest_NQR_line_MHz": 4.54}, "Cl1": {"Vzz_1e21_V_per_m2": -9.01, "asymmetry": 0.11, "isotope": "35Cl", "quadrupole_coupling_size_MHz": 17.8, "highest_NQR_line_MHz": 8.92}, "Cl2": {"Vzz_1e21_V_per_m2": 12.1, "asymmetry": 0.11, "isotope": "35Cl", "quadrupole_coupling_size_MHz": 23.9, "highest_NQR_line_MHz": 12.0}, "Cl3": {"Vzz_1e21_V_per_m2": 11.9, "asymmetry": 0.24, "isotope": "35Cl", "quadrupole_coupling_size_MHz": 23.5, "highest_NQR_line_MHz": 11.9}}}, "structure": {"cell": {"a": 6.286, "b": 8.603, "c": 7.288, "alpha": 93.58, "beta": 101.59, "gamma": 105.57}, "sites": [["Cs", "2i", 0.4364, 0.7656, 0.2337], ["Hg", "1a", 0, 0, 0], ["Zn", "2i", 0.172, 0.5678, 0.6946], ["Cl", "2i", 0.1942, 0.4151, 0.4238], ["Cl", "2i", 0.1794, 0.4026, 0.9143], ["Cl", "2i", 0.41, 0.8158, 0.7403]], "relaxed_in": "r²SCAN+rVV10", "starting_structure": "a calculated one from the Alexandria database"}, "ground_state": {"method": "r²SCAN+rVV10", "program": "dft", "energy_above_hull_meV_per_atom": 84, "magnetic_order": "none"}, "notes_on_the_results": {"notes": ["The remaining notes are on the crystal's structure and ground state.", "The crystal's relaxation moved far from the starting structure.", "Started from a learned potential's guess instead, DFT relaxes the crystal into another form, with space group P-1 and 30.08 Å³ per atom, which is 22 meV per atom lower, and which the energy above the hull doesn't count."]}, "run_times": {"this_property": ["r²SCAN+rVV10 single point with electric field gradients (11 atoms, 120 k-points): 60 s on 4 vCPUs (Intel Xeon)."]}}